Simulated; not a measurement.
{"formula": "Rb2Pa2PuSe6", "space_group": "C2/m", "property": "Bader charges", "method": {"name": "r²SCAN+rVV10, with Bader's analysis of the density", "program": "our DFT code", "known_error": "In our tests on over 100 crystals, our DFT code's and VASP's mean charges of an element differed by 0.01 e in the median, and by about 0.3 e at most, in perchlorates, where our DFT code's match a calculation with all the electrons."}, "notes": ["A Bader charge is not an oxidation state: in a salt it's usually smaller, and in an alloy it also counts how the atoms share the space.", "Our own script averages the atoms' charges, and gives any maximum of the density on a bond between two like atoms of a non-metal or metalloid to those atoms.", "Electrons between the atoms, as in an electride, count as an atom's unless the density has a maximum there.", "The values leave out spin–orbit coupling.", "The remaining notes are on the crystal's structure and ground state.", "Few compounds of Pa have been made, so a missing competing phase is likelier than usual.", "A partly filled 5f shell has several states in r²SCAN, and a calculation can end in one that is up to 0.1 eV per atom above the lowest, with another gap and another ranking of the magnetic orders.", "The ground state's moments on protactinium and plutonium are the spins alone, without the orbital moments that spin–orbit coupling brings. The real moments on protactinium and plutonium, and their order, may be quite different, or they may vanish.", "r²SCAN puts the filled 5f levels of protactinium and plutonium too high and the empty ones too low, which can close a gap, and then makes its magnetic order unreliable.", "r²SCAN+rVV10 can give a metal moments that are too large, or that the real one lacks, and can choose the wrong order."], "caution": "The crystal's structure or ground state is in some doubt; see the notes after the results.", "structure": {"cell": {"a": 7.348, "b": 12.763, "c": 8.374, "beta": 106.58}, "sites": [["Rb", "4g", 0, 0.1642, 0], ["Pa", "4h", 0, 0.3342, 0.5], ["Pu", "2c", 0, 0, 0.5], ["Se", "4i", 0.2774, 0, 0.3018], ["Se", "8j", 0.2342, 0.1714, 0.6966]], "relaxed_in": "r²SCAN+rVV10", "starting_structure": "a calculated one from the Alexandria database"}, "values": {"mean_charges_e": {"Rb": 0.81, "Pa": 2.06, "Pu": 1.59, "Se": -1.22}, "mean_basin_volumes_Å3": {"Rb": 29.6, "Pa": 22.0, "Pu": 22.8, "Se": 38.9}}, "ground_state": {"method": "r²SCAN+rVV10", "program": "our DFT code", "energy_above_hull_meV_per_atom": 26, "magnetic_order": "ferromagnetic", "kind_of_order_is_decided_in_this_method": false}, "notes_on_the_results": {"notes": ["The basins leave out 4% of the cell, where the density is under 0.001 electrons per bohr³.", "The remaining notes are on the crystal's structure and ground state.", "The magnetic order is undecided, since the lowest states are too close to rank with confidence.", "Spin–orbit coupling takes the ground state's density of states at the Fermi level from 0.37 to 0.48 per eV per atom."]}, "run_times": {"this_property": ["Our DFT code, r²SCAN+rVV10 single point with Bader charges (11 atoms, 240 k-points, spin-polarised): 4.8 min on 16 vCPUs (Intel Xeon)."]}}